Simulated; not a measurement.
{"formula": "MgZn3S4", "space_group": "P-43m", "property": "spin–orbit splittings at the band edges", "method": {"name": "r²SCAN with spin–orbit coupling", "program": "dft", "known_error": "In our tests on 11 semiconductors with no atom heavier than tellurium, r²SCAN's split-off energies were typically 5% under the measured ones (in Carrier and Wei, arXiv:cond-mat/0403409), while its gaps are usually too narrow, and its spin splittings have had only one test against measurement (Sakano et al., arXiv:1205.3005)."}, "notes": ["The bands, and so the gap, were made self-consistent with spin–orbit coupling, with no atom moved.", "The remaining notes are on the crystal's structure and ground state.", "The gap in r²SCAN is typically 20 to 30% too narrow, by our tests."], "structure": {"cell": {"a": 5.458}, "sites": [["Mg", "1a", 0, 0, 0], ["Zn", "3c", 0, 0.5, 0.5], ["S", "4e", 0.2562, 0.2562, 0.2562]], "relaxed_in": "r²SCAN", "starting_structure": "a calculated one from the Materials Project"}, "values": {"r²SCAN_gap_without_the_coupling_eV": 2.94, "r²SCAN_gap_with_the_coupling_eV": 2.92, "valence_top_at": "Γ", "conduction_bottom_at": "Γ", "valence_split_off_energy_eV": 0.06, "valence_spin_splitting_meV": 0, "conduction_spin_splitting_meV": 0, "conduction_spin_splitting_coefficient_α_eV_Å": "under 0.05"}, "measured": ["Measured on Zn0.75Mg0.25S (alloy, P63mc): band gap 3.95 eV (film, 300 K, optical transmission)."], "ground_state": {"method": "r²SCAN", "program": "dft", "energy_above_hull_meV_per_atom": 19, "magnetic_order": "none"}, "notes_on_the_results": {"notes": ["Without the coupling, the valence edge at Γ is a threefold level. With it, the edge there is fourfold, counting spins, and a twofold level lies 60 meV lower, which is the split-off energy.", "Without the coupling, the conduction edge isn't a threefold level that lies clear of the other bands, so it gets no split-off energy.", "Spins at the valence edge: the band's two branches lie within 1 meV of each other. At Γ the level is fourfold, or nearly, so no one Rashba coefficient describes it.", "Spins at the conduction edge: the band's two branches lie within 1 meV of each other. Near Γ they have no splitting that is linear in k, or one with a coefficient under 0.05 eV Å."]}, "run_times": {"this_property": ["r²SCAN+SOC single point with band energies (8 atoms, 54 k-points, with a search for the band edges): 48 s on 16 vCPUs (AMD EPYC)."]}}